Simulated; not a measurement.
{"formula": "CsKEu2Bi2", "space_group": "P4mm", "property": "electric field gradients and quadrupole couplings", "method": {"name": "r²SCAN+rVV10", "program": "dft", "known_error": "In our tests on 74 crystals, none a known magnet or with a U, 83 quadrupole couplings lay typically 10% from the measured ones, but small ones can be far off, and in four salts with nearly degenerate d orbitals Fe's Mössbauer splittings were mostly 1.6 to 3 times too large."}, "notes": ["The gradients are for atoms at rest. Vzz is the tensor's principal value of largest size. A coupling is the size of eQVzz/h, for the isotope's tabulated quadrupole moment Q (Stone, IAEA, INDC(NDS)-0833, 2021, and for Bi arXiv:2503.19488). A site's number counts its element's sites in the structure's order. The gradients are calculated with harder PAW data than usual, which can change the gradients at elements other than Bi by about a tenth.", "Spin–orbit coupling is left out, which can move the gradients at and beside Eu and Bi. In our tests it moved some heavy elements' by next to nothing, and Bi's in Bi₂Se₃ by over half.", "We haven't compared a gradient at Eu with measurement, so the known error doesn't cover it.", "The gradients are those of the magnetic state, whose order, uneven filling of the orbitals or slight distortion can give a site a gradient or an asymmetry that the structure's symmetry forbids. Where it makes a site's atoms differ, the largest is given. An NQR line leaves out the hyperfine field of that order, which would split it.", "The remaining notes are on the crystal's structure and ground state.", "r²SCAN can make the volume of a compound of divalent Eu 5% too small.", "r²SCAN puts europium's filled 4f states too high, so the real gap may be much wider than r²SCAN's.", "With spin–orbit coupling a gap in r²SCAN+rVV10 is usually too narrow, so it needn't be nearer the real one than the gap without.", "r²SCAN+rVV10 can choose the wrong magnetic order, or give one to a crystal that really has none."], "caution": "The crystal's structure or ground state is in some doubt; see the notes after the results.", "values": {"sites": {"Cs": {"Vzz_1e21_V_per_m2": 1.57, "asymmetry": 0.0, "isotope": "133Cs", "quadrupole_coupling_size_MHz": 0.13, "highest_NQR_line_MHz": 0.028}, "K": {"Vzz_1e21_V_per_m2": -0.38, "asymmetry": 0.0, "isotope": "39K", "quadrupole_coupling_size_MHz": 0.557, "highest_NQR_line_MHz": 0.278}, "Eu": {"Vzz_1e21_V_per_m2": 4.53, "asymmetry": 0.06, "isotope": "151Eu", "quadrupole_coupling_size_MHz": 99.0, "highest_NQR_line_MHz": 29.7}, "Bi1": {"Vzz_1e21_V_per_m2": 7.09, "asymmetry": 0.0, "Vzz_axis": "along c", "isotope": "209Bi", "quadrupole_coupling_size_MHz": 72.4, "highest_NQR_line_MHz": 12.1}, "Bi2": {"Vzz_1e21_V_per_m2": 16.3, "asymmetry": 0.0, "Vzz_axis": "along c (towards a neighbouring K)", "isotope": "209Bi", "quadrupole_coupling_size_MHz": 167, "highest_NQR_line_MHz": 27.8}}}, "structure": {"cell": {"a": 5.566, "c": 8.747}, "sites": [["Cs", "1a", 0, 0, 0], ["K", "1b", 0.5, 0.5, 0.2648], ["Eu", "2c", 0.5, 0, 0.6337], ["Bi", "1a", 0, 0, 0.4293], ["Bi", "1b", 0.5, 0.5, 0.8422]], "relaxed_in": "r²SCAN+rVV10", "starting_structure": "a calculated one from the Open Quantum Materials Database"}, "ground_state": {"method": "r²SCAN+rVV10", "program": "dft", "energy_above_hull_meV_per_atom": 43, "magnetic_order": "ferromagnetic", "kind_of_order_is_decided_in_this_method": false}, "notes_on_the_results": {"notes": ["By Löwdin's projections, Bi1's p orbital along the axis of Vzz holds 1.30 electrons, and the two across it 1.38 each on average; Bi2's p orbital along the axis of Vzz holds 1.34 electrons, and the two across it 1.35 each on average. These counts move charge from anions to cations, so they compare only between sites with like neighbours, and to about 0.03 electron. In our tests an imbalance of under 0.2 electron followed the gradient poorly.", "The remaining notes are on the crystal's structure and ground state.", "The magnetic order is undecided, since the lowest states are too close to rank with confidence.", "The gap depends on the order: in r²SCAN+rVV10 and on the same k-points, another state, with opposed spins and no net moment, has a gap that is 0.08 eV wider."]}, "run_times": {"this_property": ["r²SCAN+rVV10 single point with electric field gradients (6 atoms, 200 k-points, spin-polarised, 800 eV cutoff): 11 min on 4 vCPUs (Intel Xeon).", "r²SCAN+rVV10 single point (6 atoms, 200 k-points, spin-polarised): 2.2 min on 4 vCPUs (Intel Xeon).", "Together these used 51 vCPU-minutes."]}}